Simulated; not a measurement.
{"formula": "HfVAl2", "space_group": "P4/mmm", "property": "orbital make-up of the electronic states", "method": {"name": "r²SCAN, with Löwdin's projections of the states", "program": "our DFT code", "known_error": "In our tests on 61 crystals, our DFT code and VASP agreed within 0.05 eV on a centre and 1 point on a share nine times in ten, but another choice of orbitals often changes a share by 10 to 60% of itself, and typically moves a centre by 0.1 eV, or by 0.3 for an early metal's d and 0.7 for a metal's p."}, "notes": ["Our DFT code projects the states on free atoms' orbitals, made orthogonal by Löwdin's method, and our own script averages over energy, so counts and shares are approximate.", "A shell's centre is the mean energy of the middle 80% of its filled states, over all its element's atoms, and its marks are the means around their 10% and 90% points. Its count includes its share of the bonds, so a formally empty shell has one too.", "Energies are from the Fermi level, and states are counted down to −17 eV. A shell may have gaps between its marks, so its centre is a mean and needn't be a level. Weight in a distant band can pull a mark far out, and the centre too.", "Densities of states are of both spins, and are converged to about 5%, except beside narrow peaks and in dips. Those at the Fermi level are averaged over about 0.1 eV, so beside a steep edge they take in its tail.", "The rest of the states lies in shells that aren't named, such as most elements' outer s, or in no orbital, as between the atoms. Most metals' empty p shells aren't projected on, so their neighbours' counts and shares take in part of that weight.", "These states are calculated without spin–orbit coupling, which would split Hf 5d.", "The remaining notes are on the crystal's structure and ground state.", "r²SCAN can give a metal moments that are too large, or that the real one lacks, and can choose the wrong order."], "values": {"filled_shells": {"Hf 5d": {"electrons_per_atom": 3.4, "centre_eV": -2.21, "lower_mark_eV": -5.3, "upper_mark_eV": -0.5}, "V 3d": {"electrons_per_atom": 3.9, "centre_eV": -1.56, "lower_mark_eV": -3.6, "upper_mark_eV": -0.4}, "Al 3p": {"electrons_per_atom": 2.3, "centre_eV": -3.28, "lower_mark_eV": -6.9, "upper_mark_eV": -1.1}}, "states_at_the_fermi_level_per_eV_per_atom": 0.44, "mean_states_per_eV_per_atom_in_ranges_from_the_fermi_level": {"−1.5 to 0 eV": 0.69, "−0.3 to 0 eV": 0.44, "0 to 0.3 eV": 0.53, "0 to 1.5 eV": 0.71}, "shares_at_the_fermi_level_percent": {"V 3d": 50, "Hf 5d": 23, "Al 3p": 17, "the rest": 10}, "states_at_the_fermi_level_per_eV_per_atom_of_its_element": {"Hf 5d": 0.41, "V 3d": 0.88, "Al 3p": 0.15}}, "structure": {"cell": {"a": 4.028, "c": 4.104}, "sites": [["Hf", "1a", 0, 0, 0], ["V", "1c", 0.5, 0.5, 0], ["Al", "2e", 0, 0.5, 0.5]], "relaxed_in": "r²SCAN", "starting_structure": "a calculated one from the Alexandria database"}, "ground_state": {"method": "r²SCAN", "program": "our DFT code", "energy_above_hull_meV_per_atom": 114, "magnetic_order": "antiferromagnetic"}, "notes_on_the_results": {"notes": ["Within 1.5 eV of the Fermi level the density of states, per eV and atom and averaged over about 0.1 eV, is highest (0.98) at +0.65 eV. Within 1.5 eV of the Fermi level it is lowest (0.41) at −0.25 eV."]}, "run_times": {"this_property": ["Our DFT code, r²SCAN single point with density of states (8 atoms, 405 k-points, 2,048-point k-mesh for the density of states, spin-polarised): 17 s on 16 vCPUs (Intel Xeon)."]}}